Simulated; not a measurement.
{"material": "bilayer MoCu₂S₄", "family": "van der Waals bilayers", "design": {"layer": "MoCu2S4"}, "joint": "bilayer MoCu₂S₄", "method": "Two layers in vacuum, at 0 K, with their atoms and lattice relaxed in r²SCAN+rVV10 (PAW, 500 eV, and 700 eV for the lattice). They are also pressed up to 1.2 Å closer and relaxed again, and the lower minimum is kept. Stiffnesses are those between the layers' centres of mass, with each plane of atoms free to move as a whole, and that for shear is the mean of two directions. The parted layers keep the joint's lattice. Where a crystal has two unlike gaps that alternate, only one is calculated. Band gaps are found on a k-mesh, where any spin–orbit shift is r²SCAN's, and any shift to HSE06 is interpolated from a mesh that may be coarser. Energies and forces have no spin–orbit coupling or dipole correction. No other stacking, magnetic order or charge-density wave is sought.", "check_against_measurements": {"summary": "Against the shear modes of few-layer graphene, hBN and 18 stacks of chalcogenides, measured by Raman scattering or pump and probe, the mean shear stiffness was 38% off in a change between two of them, and it met the check's bar only without Bi₂Te₃ (Zhao et al., 2014), which had been set aside beforehand. It was too low in every case, and by 26 to 62% in the tellurides, among them MnBi₂Te₄ (Bartram et al., 2022), the only magnet or ternary, and one crystal's softer direction was threefold off (Froehlicher et al., 2017). Against breathing modes the normal stiffness was too low in 17 of 20 crystals, and most of its error is from Bi₂Te₃ and MnBi₂Te₄, whose measurements others contradict. The gap was 0.15 Å wider on average than 26 bulk crystals' (Crystallography Open Database), or 0.08 Å without the four whose outermost atoms are pnictogens. The work of separation missed its bar, and at 0.19 J/m² off in a change did no better than predicting none.", "properties": {"shear stiffness": {"bar": "met", "least_change_taken_as_resolved": "40%"}, "normal stiffness": {"bar": "missed, with an error in a change of 76% on all 20 crystals, against a bar of 28%, and 104% for predicting no change", "least_change_taken_as_resolved": "80%"}, "gap between the layers": {"bar": "missed, with an error in a change of 0.33 Å, against a bar of 0.15, and 0.64 for predicting no change", "least_change_taken_as_resolved": "0.35 Å"}}, "failed": {"work of separation": "an error in a change of 0.19 J/m², against a bar of 0.10 and 0.19 for predicting no change"}}, "start": "The layers began as they lie in a library's structure of the crystal, which a learned potential had relaxed. The library doesn't list that structure as measured. Their gap began at 2.91 Å. Once relaxed, they were pressed 1.2 Å closer and relaxed again, which led to the same energy, within 0.002 J/m².", "spins": "The calculation has no spin polarisation.", "k_mesh": [10, 10], "values": {"normal_stiffness_GPa_per_nm": 53.8, "breathing_mode_per_cm": 38.6, "breathing_mode_share_of_rigid_motion": 1.0, "shear_stiffness_GPa_per_nm": 18.4, "shear_modes_per_cm": [22.6, 22.6], "gap_between_outermost_nuclei_angstrom": 2.611, "nearest_atoms": "S–S", "nearest_distance_angstrom": 3.66, "work_of_separation_J_per_m2": 0.27, "rigid_pull_angstrom_and_J_per_m2": [[-0.3545, 0.0486], [-0.1745, 0.01], [0.0055, 0.0], [0.1855, 0.0081], [0.3655, 0.0266], [0.5455, 0.05], [0.7255, 0.0749], [0.9055, 0.0991], [1.0855, 0.1214]], "one_layer_as_it_lies_in_the_joint": {"method": "HSE06 plus r²SCAN's spin–orbit shift", "band_gap_eV": 2.09}, "bilayer": {"method": "HSE06 plus r²SCAN's spin–orbit shift", "band_gap_eV": 2.08}}, "structure_before_relaxing": {"lattice_angstrom": [[5.451, 0.0, 0.0], [0.0, 5.451, 0.0], [0.0, 0.0, 22.68]], "symbols": ["Cu", "Mo", "S", "S", "S", "S", "Cu", "Cu", "Mo", "S", "S", "S", "S", "Cu"], "positions_angstrom": [[0.0, 2.726, 8.595], [0.0, 0.0, 8.595], [4.157, 1.294, 9.883], [1.294, 4.157, 9.883], [1.294, 1.294, 7.306], [4.157, 4.157, 7.306], [2.726, 0.0, 8.595], [0.0, 2.726, 14.085], [0.0, 0.0, 14.085], [4.157, 1.294, 15.374], [1.294, 4.157, 15.374], [1.294, 1.294, 12.797], [4.157, 4.157, 12.797], [2.726, 0.0, 14.085]], "layer": [0, 0, 0, 0, 0, 0, 0, 1, 1, 1, 1, 1, 1, 1]}, "structure": {"lattice_angstrom": [[5.3607, 0.0, 0.0], [0.0, 5.3607, 0.0], [0.0, 0.0, 22.68]], "symbols": ["Cu", "Mo", "S", "S", "S", "S", "Cu", "Cu", "Mo", "S", "S", "S", "S", "Cu"], "positions_angstrom": [[0.0, 2.68, 8.745], [0.0, 0.0, 8.735], [4.076, 1.285, 10.032], [1.285, 4.076, 10.032], [1.289, 1.289, 7.451], [4.072, 4.072, 7.451], [2.68, 0.0, 8.745], [0.0, 2.68, 13.929], [0.0, 0.0, 13.94], [4.072, 1.289, 15.224], [1.289, 4.072, 15.224], [1.285, 1.285, 12.643], [4.076, 4.076, 12.643], [2.68, 0.0, 13.929]], "layer": [0, 0, 0, 0, 0, 0, 0, 1, 1, 1, 1, 1, 1, 1]}, "run_times": ["r²SCAN+rVV10 relaxation of the lattice in the DFT code, 2 runs (14 atoms): 95 to 124 s each on 16 vCPUs (AMD EPYC).", "r²SCAN+rVV10 relaxation, 3 runs (7 to 14 atoms): 10 to 34 s each on 16 vCPUs (AMD EPYC).", "r²SCAN+rVV10 single points, 7 runs (14 atoms): 14 to 514 s each on 16 vCPUs (AMD EPYC, Intel Xeon).", "r²SCAN+rVV10 band edges, 4 runs (7 to 14 atoms): 7 to 15 s each on 16 vCPUs (AMD EPYC).", "r²SCAN spin–orbit band edges (7 atoms): 55 s on 16 vCPUs (AMD EPYC).", "HSE06 band edges, 2 runs (7 to 14 atoms): 73 to 212 s each on 16 vCPUs (AMD EPYC).", "r²SCAN spin–orbit band edges (14 atoms): 100 s on 60 vCPUs (AMD EPYC)."]}